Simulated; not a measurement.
{"formula": "Pt7SnSb2", "space_group": "I4/mmm", "property": "electric field gradients and quadrupole couplings", "method": {"name": "r²SCAN", "program": "dft", "known_error": "These runs use's own PAW data, which differ from the ground state's."}, "notes": ["The gradients are for atoms at rest. Vzz is the tensor's principal value of largest size. A coupling is the size of eQVzz/h, for the isotope's tabulated quadrupole moment Q (Stone, IAEA, INDC(NDS)-0833, 2021). A site's number counts its element's sites in the structure's order.", "Spin–orbit coupling is left out, which can move the gradients at and beside Pt, Sn and Sb. In our tests it moved some heavy elements' by next to nothing, and Bi's in Bi₂Se₃ by over half."], "caution": "Some of these results are doubtful; see the notes after them.", "structure": {"cell": {"a": 3.979, "c": 22.882}, "sites": [["Pt", "2a", 0, 0, 0], ["Pt", "4d", 0, 0.5, 0.25], ["Pt", "8g", 0, 0.5, 0.09], ["Sn", "2b", 0, 0, 0.5], ["Sb", "4e", 0, 0, 0.1687]], "relaxed_in": "r²SCAN", "starting_structure": "a calculated one from the Alexandria database"}, "values": {"sites": {"Pt1": {"Vzz_1e21_V_per_m2": -13.8, "asymmetry": 0.0, "Vzz_axis": "along c"}, "Pt2": {"Vzz_1e21_V_per_m2": 19.3, "asymmetry": 0.0, "Vzz_axis": "along c"}, "Pt3": {"Vzz_1e21_V_per_m2": 13.4, "asymmetry": 0.15, "Vzz_axis": "along c"}, "Sn": {"Vzz_1e21_V_per_m2": 1.73, "asymmetry": 0.0}, "Sb": {"Vzz_1e21_V_per_m2": -5.09, "asymmetry": 0.0, "isotope": "121Sb", "quadrupole_coupling_size_MHz": 66.8, "highest_NQR_line_MHz": 20.0}}}, "ground_state": {"method": "r²SCAN", "program": "dft", "energy_above_hull_meV_per_atom": 15, "magnetic_order": "none"}, "notes_on_the_results": {"notes": ["By Löwdin's projections in the DFT code, Pt1's d orbitals hold 9.12 electrons, and dxy + dx²−y² − (dxz + dyz)/2 − dz² is −0.03, with z along the axis of Vzz; Pt2's d orbitals hold 9.12 electrons, and dxy + dx²−y² − (dxz + dyz)/2 − dz² is −0.04, with z along the axis of Vzz; Pt3's d orbitals hold 9.07 electrons, and dxy + dx²−y² − (dxz + dyz)/2 − dz² is −0.01, with z along the axis of Vzz. These counts move charge from anions to cations, so they compare only between sites with like neighbours, and to about 0.03 electron. A positive imbalance makes Vzz more positive, but uneven p orbitals, which aren't counted, often outweigh it.", "The gradient at Pt1, Pt2 and Pt3 is what is left of large parts that cancel.", "At Sn and Sb, a coarser mesh of k-points may change the gradient by up to a quarter, or by 0.04 × 10²¹ V/m² where it is small.", "We haven't compared a gradient at Pt1, Pt2 and Pt3 with measurement, so the known error doesn't cover it."]}, "run_times": {"this_property": ["r²SCAN single point with electric field gradients (10 atoms, 2,304 k-points): 96 s on 4 vCPUs (Intel Xeon).", "r²SCAN single point with electric field gradients on a coarser k-mesh as a check (10 atoms, 1,024 k-points): 30 s on 4 vCPUs (Intel Xeon).", "r²SCAN single point (10 atoms, 675 k-points): 49 s on 4 vCPUs (AMD EPYC).", "Together these used 12 vCPU-minutes."]}}